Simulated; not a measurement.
{"formula": "Zn3(HPO4)(SeO3)2·H2O", "space_group": "P-1", "property": "surface energy and band edges", "of": {"face": "(2 1 -1)", "termination": "O, with HO8Se at 0.27 Å beneath it as cut"}, "method": {"name": "r²SCAN on a slab, with HSE06 for the band edges that are marked so", "program": "dft", "known_error": "In our tests on ten faces, ionisation energies were on average 0.4 eV off in HSE06 and 0.8 in r²SCAN, and up to 1.1 and 1.7 too low (MgO), and seven faces' affinities 0.3 and 0.4 eV off on average, and up to 0.9 and 1.2; the surface energy is untested."}, "notes": ["The band edges are the crystal's own, and leave out the face's states in the gap.", "The cut breaks 7.3 Zn–O (2.02 to 2.18 Å) and 2.4 Se–O (1.72 to 1.73 Å) bonds per nm², for the two new faces together.", "The slab is bare and stoichiometric. A learned potential (PET-OMat) chose its cut and starting positions, from which r²SCAN relaxed it, with its middle held. A reconstruction may have been missed.", "The remaining notes are on the crystal's structure and ground state.", "The gap in r²SCAN is typically 20 to 30% too narrow, by our tests."], "caution": "Some of these results are doubtful; see the notes after them.", "structure": {"cell": {"a": 7.856, "b": 8.049, "c": 8.827, "alpha": 66.28, "beta": 68.69, "gamma": 69.78}, "sites": [["Zn", "1a", 0, 0, 0], ["Zn", "1h", 0.5, 0.5, 0.5], ["Zn", "2i", 0.0296, 0.6649, 0.805], ["Zn", "2i", 0.1719, 0.3056, 0.5836], ["H", "2i", 0.1267, 0.9652, 0.3011], ["H", "2i", 0.1857, 0.0534, 0.4008], ["H", "2i", 0.414, 0.8911, 1.0254], ["P", "2i", 0.3165, 0.2451, 0.8868], ["Se", "2i", 0.214, 0.5683, 0.2175], ["Se", "2i", 0.3406, 0.8431, 0.6905], ["O", "2i", 0.0454, 0.44, 0.3299], ["O", "2i", 0.0604, 0.7769, 0.2354], ["O", "2i", 0.1442, 0.0793, 0.2995], ["O", "2i", 0.1452, 0.8217, 0.865], ["O", "2i", 0.1587, 0.3943, 0.9537], ["O", "2i", 0.264, 0.0571, 0.9588], ["O", "2i", 0.2729, 0.0568, 0.5511], ["O", "2i", 0.2959, 0.7026, 0.6145], ["O", "2i", 0.3098, 0.4908, 0.3855], ["O", "2i", 0.3632, 0.3063, 0.6898], ["O", "2i", 0.4927, 0.2319, 0.9386]], "relaxed_in": "r²SCAN", "starting_structure": "a measured one from the Crystallography Open Database", "slab": {"atoms": 240, "thickness_A": 16.9, "surface_cell": {"a": 12.41, "b": 14.14, "gamma": 110.1}}}, "values": {"surface_energy_J_per_m2": 0.65, "ionisation_energy_eV": 7.52, "electron_affinity_eV": 2.71, "ionisation_energy_hse06_eV": 8.44, "electron_affinity_hse06_eV": 2.27, "gap_at_face_eV": 2.22, "filled_surface_states_above_valence_top_eV": 0.76, "empty_surface_states_below_conduction_bottom_eV": 1.83, "tensile_surface_stress_averaged_over_directions_N_per_m": 0.4, "outer_atoms_move_out_from_slab_middle_A": {"O": 0.12}}, "ground_state": {"method": "r²SCAN", "program": "dft", "energy_above_hull_meV_per_atom": 0, "magnetic_order": "none"}, "notes_on_the_results": {"notes": ["Relaxing forms new H–O bonds of 1.02 Å.", "It moves O atoms by up to 2.6 Å, so the values are of a face that has rearranged, and may no longer end as it was cut.", "The surface energy isn't converged with thickness: a thinner slab gives 0.73 J/m².", "The face's states suggest that broken Se–O bonds are left dangling, and a face that rebonds can have a far lower energy and other band edges.", "The gap at the face isn't converged with thickness: a thinner slab's is at most 0.49 eV."]}, "run_times": {"this_property": ["The learned potential PET-OMat, first guess at the structure, which DFT may not use (40 atoms): 20 s on 4 vCPUs (AMD EPYC).", "The learned potential PET-OMat, screening and relaxations of candidate slabs, 5 runs: from 11 s (at most 128 atoms) to 26 min (at most 128 atoms, 13 faces) on 16 vCPUs, summing to 49 min.", "r²SCAN relaxation in a fixed cell, 8 runs (cell with vacuum): from 25 s (80 atoms, 6 k-points, 7 steps) to 7.0 min (200 atoms, 4 k-points, 9 steps) on 16 vCPUs, summing to 30 min.", "r²SCAN single point, 14 runs: from 8 s (40 atoms, 36 k-points) to 4.7 min (200 atoms, 6 k-points, cell with vacuum) on 16 vCPUs, summing to 18 min.", "r²SCAN single point with band energies, 5 runs: from 9 s (40 atoms, 3×3×3 k-mesh, bands at 1 k-point) to 11 min (240 atoms, 6 k-points, bands at 14 k-points, cell with vacuum) on 16 vCPUs, summing to 24 min.", "r²SCAN single point with band energies (40 atoms, 12 k-points, bands at 1 k-point): 9 s on 4 vCPUs (AMD EPYC).", "HSE06 single point with band energies (40 atoms, 12 k-points, bands at 3 k-points): 49 s on 16 vCPUs (Intel Xeon).", "HSE06 single point, 3 runs (4 k-points, cell with vacuum): from 2.8 min (80 atoms) to 21 min (160 atoms) on 16 vCPUs, summing to 27 min.", "Together these used 40 vCPU-hours.", "These runs were for 4 cuts of its faces together."]}}